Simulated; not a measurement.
{"formula": "GaAl2Sb3", "space_group": "Cc", "property": "orbital make-up of the electronic states", "method": {"name": "r²SCAN+rVV10, with Löwdin's projections of the states", "program": "our DFT code", "known_error": "In our tests on 61 crystals, our DFT code and VASP agreed within 0.05 eV on a centre and 1 point on a share nine times in ten, but another choice of orbitals often changes a share by 10 to 60% of itself, and typically moves a centre by 0.1 eV, or by 0.3 for an early metal's d and 0.7 for a metal's p."}, "notes": ["Our DFT code projects the states on free atoms' orbitals, made orthogonal by Löwdin's method, and our own script averages over energy, so counts and shares are approximate.", "A shell's centre is the mean energy of the middle 80% of its filled states, over all its element's atoms, and its marks are the means around their 10% and 90% points. Its count includes its share of the bonds, so a formally empty shell has one too.", "Energies are from the valence-band top, and states are counted down to −17 eV. A shell may have gaps between its marks, so its centre is a mean and needn't be a level. Weight in a distant band can pull a mark far out, and the centre too.", "The shares of the highest filled and the lowest empty state are means over any states that are degenerate with them. Those within 0.3 eV can differ, since a flatter band nearby can outweigh that state.", "The rest of the states lies in shells that aren't named, such as most elements' outer s, or in no orbital, as between the atoms.", "These states are calculated without spin–orbit coupling, which would split Sb 5p.", "The remaining notes are on the crystal's structure and ground state.", "The gap in r²SCAN+rVV10 is typically 20 to 30% too narrow, by our tests.", "With spin–orbit coupling a gap in r²SCAN+rVV10 is usually too narrow, so it needn't be nearer the real one than the gap without."], "structure": {"cell": {"a": 7.518, "b": 13.024, "c": 7.519, "beta": 109.38}, "sites": [["Ga", "4a", 0, 0.0828, 0], ["Al", "4a", -0.0003, 0.2496, 0.5], ["Al", "4a", 0.0005, 0.4165, 1.0003], ["Sb", "4a", 0.1244, 0.0826, 0.3736], ["Sb", "4a", 0.1244, 0.2489, 0.8752], ["Sb", "4a", 0.1266, 0.4166, 0.3756]], "relaxed_in": "r²SCAN+rVV10", "starting_structure": "a calculated one from the Alexandria database"}, "values": {"filled_shells": {"Ga 4s": {"electrons_per_atom": 1.1, "centre_eV": -6.83, "lower_mark_eV": -10.6, "upper_mark_eV": -3.9}, "Ga 4p": {"electrons_per_atom": 2.0, "centre_eV": null, "lower_mark_eV": null, "upper_mark_eV": -1.1}, "Al 3p": {"electrons_per_atom": 1.9, "centre_eV": null, "lower_mark_eV": null, "upper_mark_eV": -1.2}, "Sb 5s": {"electrons_per_atom": 1.4, "centre_eV": -9.53, "lower_mark_eV": -10.7, "upper_mark_eV": -6.0}, "Sb 5p": {"electrons_per_atom": 3.5, "centre_eV": -2.71, "lower_mark_eV": -5.7, "upper_mark_eV": -0.9}}, "shares_within_0.3_eV_of_the_valence_band_top_percent": {"Sb 5p": 79, "Al 3p": 11, "Ga 4p": 7, "the rest": 2}, "shares_within_0.3_eV_of_the_conduction_band_bottom_percent": {"Sb 5p": 24, "Al 3p": 21, "Ga 4s": 18, "Sb 5s": 12, "Ga 4p": 7, "the rest": 17}, "shares_of_the_highest_filled_state_percent": {"Sb 5p": 83, "Al 3p": 8, "Ga 4p": 6, "the rest": 2}, "shares_of_the_lowest_empty_state_percent": {"Sb 5s": 24, "Ga 4s": 20, "Al 3p": 18, "Sb 5p": 13, "Ga 4p": 4, "the rest": 21}}, "ground_state": {"method": "r²SCAN+rVV10", "program": "our DFT code", "energy_above_hull_meV_per_atom": 3, "magnetic_order": "none"}, "notes_on_the_results": {"notes": ["Part of Ga 4p lies far down, among the s bands, which pull its lower mark down to −9.7 eV, and can pull its centre too, which comes out at −3.68 eV, so neither is given as a value.", "Part of Al 3p lies far down, among the s bands, which pull its lower mark down to −9.8 eV, and can pull its centre too, which comes out at −3.76 eV, so neither is given as a value."]}, "run_times": {"this_property": ["Our DFT code, r²SCAN+rVV10 single point with density of states (12 atoms, 4×4×4 k-mesh, 648-point k-mesh for the density of states): 75 s on 16 vCPUs (AMD EPYC)."]}}